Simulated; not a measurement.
{"formula": "Ti2PdC", "space_group": "R-3m", "property": "electric field gradients and quadrupole couplings", "method": {"name": "r²SCAN", "program": "our DFT code", "known_error": "In our tests on 74 crystals, 83 quadrupole couplings of various elements lay typically 10% from the measured ones, and within 25% four times in five, though small ones can be far off."}, "notes": ["The gradients are for atoms at rest. Vzz is the tensor's principal value of largest size. A coupling is the size of eQVzz/h, for the isotope's tabulated quadrupole moment Q (Stone, IAEA, INDC(NDS)-0833, 2021).", "The gradient at Pd is what is left of large parts that cancel. In our repeats of gradients over 0.3 × 10²¹ V/m² that passed our other checks, our DFT code's and VASP's sizes differed by over a quarter at 3 of 36 sites of Pd and 12 of 55 of Pt."], "caution": "Some of these results are doubtful; see the notes after them.", "values": {"sites": {"Ti": {"Vzz_1e21_V_per_m2": 0.73, "asymmetry": 0.0, "Vzz_axis": "along c", "isotope": "49Ti", "quadrupole_coupling_size_MHz": 4.35, "highest_NQR_line_MHz": 0.932}, "Pd": {"Vzz_1e21_V_per_m2": 7.92, "asymmetry": 0.0, "isotope": "105Pd", "quadrupole_coupling_size_MHz": 126, "highest_NQR_line_MHz": 37.9}, "C": {"Vzz_1e21_V_per_m2": 0.18, "asymmetry": 0.0}}}, "structure": {"cell": {"a": 3.004, "c": 20.131}, "sites": [["Ti", "6c", 0, 0, 0.226], ["Pd", "3a", 0, 0, 0], ["C", "3b", 0, 0, 0.5]], "relaxed_in": "r²SCAN", "starting_structure": "a calculated one from the Alexandria database"}, "ground_state": {"method": "r²SCAN", "program": "our DFT code", "energy_above_hull_meV_per_atom": 40, "magnetic_order": "none"}, "notes_on_the_results": {"notes": ["At Pd and C, a coarser mesh of k-points may change the gradient by up to a quarter, or by 0.04 × 10²¹ V/m² where it is small."]}, "run_times": {"this_property": ["Our DFT code, r²SCAN single point with electric field gradients (4 atoms, 21,600 k-points): 14 s on 16 vCPUs (AMD EPYC).", "Our DFT code, r²SCAN single point with electric field gradients (4 atoms, 7,744 k-points): 49 s on 4 vCPUs (Intel Xeon).", "Together these used 7.0 vCPU-minutes."]}}